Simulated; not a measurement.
{"formula": "C8H10Cl2O4Pb2", "space_group": "P2_1/c", "property": "relaxed structure and formation energy", "method": {"name": "r²SCAN+rVV10", "program": "dft", "known_error": "On molecular and organic crystals with hydrogen in our tests, none with a Hubbard U, it put 14 formation energies 0.1 eV per atom below their measured enthalpies, and made volumes 5% too small, on average. Its competing phases and elements may have used one too. Put on one zero, their energies agreed within 0.13 meV per atom in nine of ten, but about one magnetic run in fifty ended in another state."}, "notes": ["A learned potential took the relaxation's first steps, and DFT finished it. No distortion of lower symmetry was looked for, except any that an order of spins or orbitals brings, so the crystal may be unstable against one.", "The values with spin–orbit coupling rest on a further run, with no atom moved. All the others leave it out. In our tests on four compounds of Pb, formation energies lay 0.12 eV per atom below measured enthalpies on average without the coupling, and 0.03 below with it.", "The hull is built from a list of measured and predicted phases of these elements, in the same method. Most of those were relaxed by a learned potential and then loosely by DFT, which in a few left the potential's cell as it was.", "Without spin–orbit coupling, which lowers free atoms of Tl, Pb, Bi and Po, the cohesive energy is too high.", "The formation energy leaves out zero-point energy, which matters with so much hydrogen.", "An organic compound can lie far above the hull and still keep, since its bonds change only over high barriers.", "The groups are judged by their atoms' distances, and leave out bonds to metals.", "A label such as H1 counts that element's sites, in the structure's order.", "The formation energy is relative to fcc Pb, H₂ molecules, graphite, O₂ molecules and Cl₂ molecules.", "Our list of phases has no other structure of this formula, so none was compared.", "The gap in r²SCAN+rVV10 is typically 20 to 30% too narrow, by our tests.", "With spin–orbit coupling a gap in r²SCAN+rVV10 is usually too narrow, so it needn't be nearer the real one than the gap without."], "values": {"formation_energy_eV_per_atom": -0.617, "energy_above_hull_meV_per_atom": 88, "cohesive_energy_eV_per_atom": 4.67, "band_gap_eV": 4.13, "gap_is_direct": true, "least_direct_gap_eV": 4.13, "density_g_per_cm3": 3.85, "volume_Å3_per_atom": 10.87, "magnetic_order": "none", "formation_energy_with_spin_orbit_eV_per_atom": -0.591, "band_gap_with_spin_orbit_eV": 3.55, "least_direct_gap_with_spin_orbit_eV": 3.55, "covalent_groups_of_non_metals_per_formula_unit": {"C8H10O4": 1}, "dimensions_of_bonding": 3, "is_polar": false, "nearest_neighbours_Å": {"H–C": 1.09, "C–O": 1.26, "Pb–O": 2.55, "H–Cl": 2.81}, "neighbours": {"Pb": "5 O at 2.55 to 2.95 Å and 3 Cl (1 at 2.86, 1 at 2.88 and 1 at 3.06 Å)", "H1, H2, H3, H4 and H5": "1 C at 1.09 to 1.10 Å", "C1": "2 O at 1.26 and 1.29 Å (121° apart) and 1 C at 1.51 Å", "C2": "1 H at 1.10 Å and 3 C (1 at 1.51 and 2 at 1.53 Å)", "C3 and C4": "2 H at 1.09 to 1.10 Å (107 to 108° apart) and 2 C at 1.52 to 1.53 Å (C–C–C 112°)", "O1": "1 C at 1.29 Å and 3 Pb (1 at 2.55, 1 at 2.59 and 1 at 2.95 Å)", "O2": "1 C at 1.26 Å and 2 Pb at 2.61 and 2.86 Å", "Cl": "2 H at 2.81 and 2.84 Å (bonded to other atoms) and 3 Pb (1 at 2.86, 1 at 2.88 and 1 at 3.06 Å)"}, "shortest_distances_of_other_pairs_Å": {"Pb–C": 3.06, "Pb–Pb": 3.98}, "lowest_mixture_of_other_formulas": [{"formula": "Pb(OH)Cl", "space_group": "C2/m", "share_of_atoms": 0.308, "formation_energy_eV_per_atom": -1.332, "structure_is_from": "the Materials Project"}, {"formula": "C", "share_of_atoms": 0.269}, {"formula": "H2O", "space_group": "R-3", "share_of_atoms": 0.231, "formation_energy_eV_per_atom": -1.067, "structure_is_from": "the Materials Project"}, {"formula": "CH4", "space_group": "I-43m", "share_of_atoms": 0.192, "formation_energy_eV_per_atom": -0.258, "structure_is_from": "the Materials Project"}], "energy_above_that_mixture_meV_per_atom": 88}, "measured": ["The calculation began from the structure of COD 4002921 (doi:10.1021/acs.chemmater.8b05345).", "Measured: volume 11.29 Å³/atom (296 K, diffraction)."], "structure": {"cell": {"a": 9.737, "b": 8.886, "c": 6.57, "beta": 96.23}, "sites": [["Pb", "4e", 0.0629, 0.1234, 0.2559], ["H", "4e", 0.2901, 0.579, 0.6533], ["H", "4e", 0.3567, 0.6049, 0.3072], ["H", "4e", 0.3726, 0.099, 0.1817], ["H", "4e", 0.4801, 0.0995, 0.6444], ["H", "4e", 0.4897, 0.2053, 0.8715], ["C", "4e", 0.2294, 0.0841, 0.7961], ["C", "4e", 0.3632, 0.0079, 0.8776], ["C", "4e", 0.3765, 0.5123, 0.6101], ["C", "4e", 0.4888, 0.0901, 0.8111], ["O", "4e", 0.1212, 0.0637, 0.8892], ["O", "4e", 0.226, 0.1673, 0.6409], ["Cl", "4e", 0.1353, 0.679, 0.9631]], "relaxed_in": "r²SCAN+rVV10", "before_relaxation": {"source": "a measured one from the Crystallography Open Database", "space_group": "P2_1/c", "cell": {"a": 9.843, "b": 9.024, "c": 6.66, "beta": 97.1}, "sites": [["Pb", "4e", 0.059, 0.1254, 0.2539], ["H", "4e", 0.3064, 0.5691, 0.654], ["H", "4e", 0.3584, 0.5918, 0.3254], ["H", "4e", 0.3793, 0.0857, 0.177], ["H", "4e", 0.4726, 0.0908, 0.667], ["H", "4e", 0.4872, 0.188, 0.864], ["C", "4e", 0.229, 0.0826, 0.803], ["C", "4e", 0.361, 0.0079, 0.8839], ["C", "4e", 0.3812, 0.5109, 0.613], ["C", "4e", 0.4841, 0.0869, 0.814], ["O", "4e", 0.1212, 0.0611, 0.8961], ["O", "4e", 0.224, 0.1705, 0.6548], ["Cl", "4e", 0.1315, 0.6782, 0.9642]]}}, "notes_on_the_results": {"notes": ["Through its 5 O and 3 Cl, Pb shares faces with 2 Pb, and edges with 4 Pb. That count leaves out C.", "No moments survive from a start with parallel spins.", "The band gap is direct, at Γ."]}, "run_times": {"relaxation_and_ground_state": ["The learned potential PET-MAD, first guess at the structure, which DFT may not use (52 atoms): 26 s on 4 vCPUs (AMD EPYC).", "r²SCAN+rVV10 single point, 2 runs (52 atoms): 10 s (12 k-points) and 17 s (16 k-points, spin-polarised) on 16 vCPUs (AMD EPYC).", "r²SCAN+rVV10 relaxation, 2 runs (52 atoms): 22 s (72 k-points, 2 steps) and 34 s (16 k-points, 13 steps) on 16 vCPUs (AMD EPYC).", "r²SCAN+rVV10 single point with band energies, 2 runs (52 atoms, 16 k-points): 10 s (bands at 11 k-points) and 23 s (bands at 56 k-points) on 16 vCPUs (AMD EPYC).", "r²SCAN+rVV10+SOC single point with band energies, 2 runs (52 atoms, 12 k-points): 27 s (bands at 11 k-points) and 35 s (with a search for the band edges over many further k-points) on 16 vCPUs (AMD EPYC).", "Together these used 49 vCPU-minutes."]}}